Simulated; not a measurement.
{"material": "IrO₂ on β-Ga₂O₃(001)", "family": "contacts to zinc oxide and gallium oxide", "design": {"semiconductor": "beta-Ga2O3", "face": "(001)", "contact": "IrO2"}, "name": "IrO₂ on β-Ga₂O₃(001)", "semiconductor": "beta-Ga2O3", "semiconductor_face": "(001)", "contact": "IrO2", "contact_structure": "rutile type", "contact_space_group": "P4_2/mnm", "spin": "none, so any magnetic order is left out", "terminating_element": null, "segregated_element": null, "method": "Periodic cells of alternating semiconductor and contact, each with two interfaces and its own orientation of the contact, which takes the strain. The learned potential PET-MAD chose each cell's endings and arrangement. The DFT code then relaxed all but the semiconductor's middle in r²SCAN (PAW, 480 eV). A barrier joins r²SCAN's Fermi level to the bulk's HSE06 band edges through the electrostatic potential in that middle. It and the interface energy are means of the cell's two interfaces. The interface energy is against the bulk semiconductor and the strained contact, whose strain energy is the learned potential's, at the chemical potentials given, which are in the middle of any range that is left free, and against the pure element for any added atoms. That with no reservoir has each cell at the potentials that favour it least, of those that the two crystals allow. A relaxation has settled once its forces are under 0.12 eV/Å and the next step promises under 0.03 eV, or once they are under 0.35 eV/Å and two steps have gained under 0.03 eV.", "check_against_measurements": {"summary": "This method failed its comparison with measurements on such contacts. Against published electron barriers of 28 contacts on ZnO and β-Ga₂O₃, it was 0.57 eV off (root mean square), and 0.28 eV too low on average. The difference between two contacts was 0.75 eV off, which is worse than the 0.25 eV of predicting none, as it makes barriers vary with the metal far more than measured ones do. Compounds and interface energies are unchecked. That comparison came before the search was made to favour stoichiometric faces, and a rerun of most of its cases was still worse than predicting none. The calculated gaps of ZnO and β-Ga₂O₃ are only 2.50 and 4.19 eV, against a measured 3.35 (as quoted in Allen's thesis, University of Canterbury, 2008) and 4.88 (as quoted by Mock et al., Physical Review B 96, 245205, 2017), so hole barriers are probably too low. So these values are this method's, and aren't known to be a real contact's.", "properties": {}}, "notes": ["with one cell, the barrier is that of the arrangement found, and another search could give a different one", "every interface is clean and at 0 K; the search lets the outer 3 to 4 Å of each crystal mix, which for a reactive metal can take up most or all of the contact, as that may be only 11 Å thick", "the search is short and can miss the lowest arrangement, and the barriers have no image lowering or band bending", "the k-mesh is shifted to leave out the zone's centre, so states at a band's very edge aren't sampled; a negative barrier means that the Fermi level lies in the band, and its size is rough"], "caution": "Some of these results are doubtful; see the notes after them.", "electron_barrier_eV": 1.67, "hole_barrier_eV": 2.52, "hse06_band_gap_eV": 4.19, "interface_energy_J_per_m2": 1.7, "interface_energy_with_no_reservoir_J_per_m2": 1.8, "values_are": "means over the cells", "cells_without_a_result": 0, "barrier_standard_error_eV": 0.27, "barrier_standard_error_is": "from the 0.27 eV by which such a contact's cells usually scatter", "chemical_potentials_against_the_elements_eV": {"Ga": -4.15, "O": -0.71, "Ir": -1.42}, "cells": [{"contact_face": "(100)", "contact_strains_percent": [1.6, -3.1], "area_angstrom2": 55.9, "formula": "Ga58Ir24O136", "electron_barrier_eV": 1.67, "hole_barrier_eV": 2.52, "interface_energy_J_per_m2": 1.7, "k_mesh": [4, 4, 1], "largest_force_eV_per_angstrom": 0.081, "relaxation_settled": true, "thickest_mixed_layer_angstrom": 0.0, "contact_atoms": 79, "contact_atoms_over_3.6_angstrom_from_the_semiconductors": 49, "structure_from_the_learned_potential": {"lattice_angstrom": [[4.557, 6.128, 0.0], [-4.557, 6.128, 0.0], [3.792, 0.077, 41.553]], "species": ["O", "O", "O", "O", "O", "O", "O", "O", "Ir", "Ir", "Ir", "Ir", "O", "O", "O", "O", "O", "O", "O", "O", "Ga", "Ga", "Ga", "Ga", "O", "O", "O", "O", "O", "O", "Ga", "Ga", "Ga", "O", "O", "O", "Ga", "Ga", "Ga", "O", "O", "O", "O", "O", "O", "Ga", "Ga", "Ga", "O", "O", "O", "Ga", "Ga", "Ga", "O", "O", "O", "O", "O", "O", "Ga", "Ga", "Ga", "O", "O", "O", "Ga", "Ga", "Ga", "O", "O", "O", "O", "O", "O", "Ga", "Ga", "Ga", "O", "O", "O", "Ga", "Ga", "Ga", "O", "O", "O", "O", "O", "O", "Ga", "Ga", "Ga", "O", "O", "O", "Ga", "Ga", "Ga", "O", "O", "O", "O", "O", "O", "Ga", "Ga", "Ga", "O", "O", "O", "Ga", "Ga", "Ga", "O", "O", "O", "O", "O", "O", "Ga", "Ga", "Ga", "O", "O", "O", "Ga", "Ga", "Ga", "O", "O", "O", "O", "O", "O", "Ga", "Ga", "O", "O", "Ga", "Ga", "Ga", "O", "Ga", "O", "O", "O", "O", "O", "O", "O", "O", "Ga", "Ga", "Ga", "Ga", "Ga", "Ga", "O", "O", "O", "O", "O", "O", "O", "O", "Ir", "Ir", "Ir", "Ir", "O", "O", "O", "O", "O", "O", "O", "O", "Ir", "Ir", "Ir", "Ir", "O", "O", "O", "O", "O", "O", "O", "O", "Ir", "Ir", "Ir", "Ir", "O", "O", "O", "O", "O", "O", "O", "O", "Ir", "Ir", "Ir", "Ir", "O", "O", "O", "O", "O", "O", "O", "O", "Ir", "Ir", "Ir", "Ir"], "cartesian_positions_angstrom": [[-0.631, 8.94, -16.35], [-0.655, 5.886, -16.335], [3.892, 5.897, -16.333], [-0.678, 2.84, -16.272], [-2.967, 4.362, -15.818], [1.625, 4.32, -15.823], [-2.972, 7.418, -15.817], [1.657, 7.419, -15.814], [0.739, 5.893, -14.973], [-3.845, 5.884, -14.93], [0.736, 8.903, -14.911], [0.75, 2.82, -14.881], [-0.221, 10.466, -14.16], [-0.108, 7.376, -14.107], [-0.206, 1.294, -13.968], [-0.102, 4.432, -13.939], [-2.406, 8.843, -13.684], [-2.592, 5.804, -13.549], [2.03, 5.827, -13.429], [1.907, 8.905, -13.374], [2.944, 4.171, -12.848], [2.842, 7.394, -12.759], [-3.006, 4.721, -12.146], [0.098, 4.952, -12.111], [-0.123, 10.152, -11.679], [-1.391, 3.956, -11.558], [1.598, 4.064, -11.533], [3.041, 6.659, -10.991], [0.011, 6.252, -10.793], [-3.036, 6.028, -10.702], [-0.061, 9.409, -10.009], [1.562, 3.258, -9.918], [-1.483, 3.225, -9.882], [-1.521, 8.353, -9.861], [1.482, 8.485, -9.854], [0.061, 2.282, -9.767], [-0.002, 0.378, -9.677], [1.528, 6.571, -9.629], [-1.529, 6.46, -9.594], [-0.089, 10.83, -8.829], [1.546, 4.723, -8.803], [-1.487, 4.656, -8.732], [3.021, 6.77, -8.197], [0.008, 6.738, -8.148], [-3.032, 6.709, -8.119], [3.032, 4.888, -7.409], [0.01, 4.892, -7.374], [-3.037, 4.889, -7.374], [-1.532, 9.072, -7.13], [1.513, 9.086, -7.12], [0.008, 2.95, -7.09], [-0.008, 8.066, -6.824], [-3.039, 8.044, -6.809], [3.037, 8.067, -6.821], [-1.514, 5.254, -6.234], [-0.012, 11.367, -6.255], [1.529, 5.255, -6.246], [3.036, 7.615, -5.043], [-0.0, 7.625, -5.041], [-3.038, 7.609, -5.029], [-1.519, 4.751, -4.484], [0.0, 10.878, -4.484], [1.519, 4.751, -4.484], [-1.519, 9.885, -4.196], [0.0, 3.757, -4.196], [1.519, 9.885, -4.196], [-1.519, 7.976, -3.866], [0.0, 1.848, -3.866], [1.519, 7.976, -3.866], [-1.519, 6.085, -3.178], [0.0, 12.213, -3.178], [1.519, 6.085, -3.178], [3.038, 8.141, -2.462], [0.0, 8.141, -2.462], [-3.038, 8.141, -2.462], [3.038, 6.251, -1.775], [0.0, 6.251, -1.775], [-3.038, 6.251, -1.775], [3.038, 4.341, -1.445], [0.0, 4.341, -1.445], [-3.038, 4.341, -1.445], [-1.519, 3.348, -1.156], [0.0, 9.476, -1.156], [1.519, 3.348, -1.156], [-1.519, 6.604, -0.616], [0.0, 0.476, -0.616], [1.519, 6.604, -0.616], [-1.519, 2.88, 0.616], [0.0, 9.008, 0.616], [1.519, 2.88, 0.616], [-1.519, 6.136, 1.156], [0.0, 0.008, 1.156], [1.519, 6.136, 1.156], [3.038, 5.143, 1.445], [0.0, 5.143, 1.445], [-3.038, 5.143, 1.445], [-1.519, 9.361, 1.775], [0.0, 3.233, 1.775], [1.519, 9.361, 1.775], [-1.519, 7.471, 2.462], [0.0, 1.343, 2.462], [1.519, 7.471, 2.462], [-1.519, 3.399, 3.178], [0.0, 9.527, 3.178], [1.519, 3.399, 3.178], [3.038, 7.636, 3.866], [0.0, 7.636, 3.866], [-3.038, 7.636, 3.866], [3.038, 5.727, 4.196], [0.0, 5.727, 4.196], [-3.038, 5.727, 4.196], [-1.519, 4.734, 4.484], [0.0, 10.861, 4.484], [1.519, 4.734, 4.484], [-1.519, 8.014, 5.022], [-0.004, 1.864, 5.041], [1.526, 7.996, 5.038], [-1.518, 4.228, 6.241], [0.0, 10.387, 6.25], [1.516, 4.245, 6.257], [-1.509, 7.559, 6.799], [1.52, 7.537, 6.816], [-0.002, 1.416, 6.821], [0.001, 6.515, 7.031], [-3.03, 6.541, 7.077], [3.036, 6.533, 7.178], [-3.031, 4.621, 7.371], [-0.004, 4.604, 7.392], [3.032, 4.584, 7.4], [-1.498, 8.881, 8.109], [1.526, 8.884, 8.132], [-0.04, 2.737, 8.159], [-1.522, 4.813, 8.768], [0.008, 10.928, 8.797], [1.495, 4.748, 8.848], [0.018, 9.07, 9.539], [-1.499, 2.963, 9.545], [-0.005, 7.147, 9.638], [-3.092, 7.176, 9.748], [1.487, 2.973, 9.735], [-1.543, 6.222, 9.937], [4.502, 6.194, 9.972], [2.953, 7.16, 10.009], [1.434, 6.129, 10.067], [-1.445, 9.4, 10.733], [1.609, 9.5, 10.741], [-0.102, 3.25, 10.853], [-1.546, 5.772, 11.71], [-0.006, 11.777, 11.755], [1.407, 5.438, 11.785], [0.264, 7.772, 12.188], [-3.056, 8.062, 12.338], [1.72, 8.798, 12.437], [-1.312, 8.766, 12.542], [-3.05, 6.256, 12.62], [2.96, 5.777, 12.735], [0.045, 2.942, 12.802], [-0.084, 6.048, 12.99], [3.2, 7.675, 13.252], [-1.253, 10.324, 13.66], [-0.854, 4.36, 13.69], [-1.148, 7.375, 13.992], [1.432, 5.964, 14.278], [1.368, 9.135, 14.278], [-3.278, 5.948, 14.425], [1.19, 2.858, 14.614], [2.238, 7.544, 15.227], [-2.236, 4.429, 15.263], [2.188, 4.381, 15.316], [-2.373, 7.471, 15.408], [3.16, 5.958, 16.082], [-1.366, 2.906, 16.136], [-1.393, 5.957, 16.209], [-1.458, 9.002, 16.22], [0.881, 10.563, 16.651], [0.925, 7.504, 16.685], [0.882, 4.454, 16.755], [0.823, 1.359, 16.763], [-0.015, 5.981, 17.575], [-0.016, 9.031, 17.543], [-0.065, 12.082, 17.543], [-0.054, 2.909, 17.583], [-0.924, 7.511, 18.442], [-0.948, 10.543, 18.417], [-0.96, 1.359, 18.428], [-0.935, 4.46, 18.448], [1.359, 5.974, 18.96], [1.363, 9.037, 18.936], [-3.232, 5.964, 18.948], [1.328, 2.906, 18.971], [2.246, 7.504, 19.833], [-2.32, 4.445, 19.828], [-2.321, 7.502, 19.826], [2.246, 4.435, 19.83], [-1.424, 5.974, 20.706], [-1.424, 9.029, 20.71], [3.139, 5.966, 20.709], [-1.419, 2.912, 20.704], [0.859, 7.506, 21.212], [0.853, 10.564, 21.21], [0.852, 1.369, 21.213], [0.859, 4.44, 21.213], [-0.037, 5.972, 22.089], [-0.037, 9.033, 22.091], [-0.038, 12.094, 22.097], [-0.037, 2.906, 22.092], [-0.928, 7.504, 22.972], [-0.929, 10.559, 22.981], [-0.93, 1.37, 22.973], [-0.926, 4.442, 22.965], [1.342, 5.967, 23.476], [1.354, 9.028, 23.466], [-3.208, 5.965, 23.483], [1.345, 2.909, 23.479], [2.235, 7.5, 24.357], [-2.309, 4.428, 24.349], [-2.31, 7.51, 24.354], [2.232, 4.438, 24.365]]}, "structure_relaxed_in_r2scan": {"lattice_angstrom": [[4.557, 6.128, 0.0], [-4.557, 6.128, 0.0], [3.809, 0.036, 41.53]], "species": ["O", "O", "O", "O", "O", "O", "O", "O", "Ir", "Ir", "Ir", "Ir", "O", "O", "O", "O", "O", "O", "O", "O", "Ga", "Ga", "Ga", "Ga", "O", "O", "O", "O", "O", "O", "Ga", "Ga", "Ga", "O", "O", "O", "Ga", "Ga", "Ga", "O", "O", "O", "O", "O", "O", "Ga", "Ga", "Ga", "O", "O", "O", "Ga", "Ga", "Ga", "O", "O", "O", "O", "O", "O", "Ga", "Ga", "Ga", "O", "O", "O", "Ga", "Ga", "Ga", "O", "O", "O", "O", "O", "O", "Ga", "Ga", "Ga", "O", "O", "O", "Ga", "Ga", "Ga", "O", "O", "O", "O", "O", "O", "Ga", "Ga", "Ga", "O", "O", "O", "Ga", "Ga", "Ga", "O", "O", "O", "O", "O", "O", "Ga", "Ga", "Ga", "O", "O", "O", "Ga", "Ga", "Ga", "O", "O", "O", "O", "O", "O", "Ga", "Ga", "Ga", "O", "O", "O", "Ga", "Ga", "Ga", "O", "O", "O", "O", "O", "O", "Ga", "Ga", "O", "O", "Ga", "Ga", "Ga", "O", "Ga", "O", "O", "O", "O", "O", "O", "O", "O", "Ga", "Ga", "Ga", "Ga", "Ga", "Ga", "O", "O", "O", "O", "O", "O", "O", "O", "Ir", "Ir", "Ir", "Ir", "O", "O", "O", "O", "O", "O", "O", "O", "Ir", "Ir", "Ir", "Ir", "O", "O", "O", "O", "O", "O", "O", "O", "Ir", "Ir", "Ir", "Ir", "O", "O", "O", "O", "O", "O", "O", "O", "Ir", "Ir", "Ir", "Ir", "O", "O", "O", "O", "O", "O", "O", "O", "Ir", "Ir", "Ir", "Ir"], "cartesian_positions_angstrom": [[-0.659, 8.979, -16.344], [-0.685, 5.927, -16.319], [3.87, 5.936, -16.328], [-0.706, 2.874, -16.254], [-2.985, 4.399, -15.8], [1.583, 4.363, -15.807], [-3.002, 7.449, -15.802], [1.629, 7.452, -15.813], [0.714, 5.934, -14.967], [-3.869, 5.916, -14.927], [0.71, 8.94, -14.93], [0.718, 2.855, -14.878], [-0.257, 10.498, -14.172], [-0.137, 7.419, -14.113], [-0.246, 1.33, -13.977], [-0.127, 4.456, -13.94], [-2.434, 8.881, -13.681], [-2.652, 5.853, -13.502], [2.003, 5.862, -13.393], [1.885, 8.941, -13.349], [2.936, 4.2, -12.847], [2.821, 7.43, -12.743], [-2.976, 4.651, -12.179], [0.115, 4.964, -12.113], [-0.124, 10.166, -11.684], [-1.353, 3.946, -11.546], [1.602, 4.065, -11.525], [3.046, 6.66, -10.981], [0.027, 6.248, -10.777], [-3.015, 5.985, -10.696], [-0.058, 9.413, -10.022], [1.571, 3.251, -9.919], [-1.467, 3.211, -9.876], [-1.511, 8.348, -9.861], [1.487, 8.49, -9.859], [0.077, 2.266, -9.76], [0.016, 0.364, -9.709], [1.536, 6.574, -9.621], [-1.522, 6.455, -9.605], [-0.087, 10.83, -8.828], [1.552, 4.718, -8.797], [-1.474, 4.649, -8.728], [3.017, 6.77, -8.188], [0.018, 6.741, -8.144], [-3.022, 6.707, -8.12], [3.036, 4.897, -7.415], [0.014, 4.899, -7.379], [-3.031, 4.896, -7.383], [-1.53, 9.078, -7.121], [1.516, 9.093, -7.112], [0.011, 2.955, -7.079], [-0.006, 8.074, -6.829], [-3.036, 8.046, -6.817], [3.039, 8.074, -6.824], [-1.511, 5.249, -6.23], [-0.006, 11.362, -6.253], [1.532, 5.247, -6.243], [3.037, 7.629, -5.04], [0.001, 7.639, -5.039], [-3.038, 7.624, -5.028], [-1.519, 4.751, -4.484], [0.0, 10.878, -4.484], [1.519, 4.751, -4.484], [-1.519, 9.885, -4.196], [0.0, 3.757, -4.196], [1.519, 9.885, -4.196], [-1.519, 7.976, -3.866], [0.0, 1.848, -3.866], [1.519, 7.976, -3.866], [-1.519, 6.085, -3.178], [0.0, 12.213, -3.178], [1.519, 6.085, -3.178], [3.038, 8.141, -2.462], [0.0, 8.141, -2.462], [-3.038, 8.141, -2.462], [3.038, 6.251, -1.775], [0.0, 6.251, -1.775], [-3.038, 6.251, -1.775], [3.038, 4.341, -1.445], [0.0, 4.341, -1.445], [-3.038, 4.341, -1.445], [-1.519, 3.348, -1.156], [0.0, 9.476, -1.156], [1.519, 3.348, -1.156], [-1.519, 6.604, -0.616], [0.0, 0.476, -0.616], [1.519, 6.604, -0.616], [-1.519, 2.88, 0.616], [0.0, 9.008, 0.616], [1.519, 2.88, 0.616], [-1.519, 6.136, 1.156], [0.0, 0.008, 1.156], [1.519, 6.136, 1.156], [3.038, 5.143, 1.445], [0.0, 5.143, 1.445], [-3.038, 5.143, 1.445], [-1.519, 9.361, 1.775], [0.0, 3.233, 1.775], [1.519, 9.361, 1.775], [-1.519, 7.471, 2.462], [0.0, 1.343, 2.462], [1.519, 7.471, 2.462], [-1.519, 3.399, 3.178], [0.0, 9.527, 3.178], [1.519, 3.399, 3.178], [3.038, 7.636, 3.866], [0.0, 7.636, 3.866], [-3.038, 7.636, 3.866], [3.038, 5.727, 4.196], [0.0, 5.727, 4.196], [-3.038, 5.727, 4.196], [-1.519, 4.734, 4.484], [0.0, 10.861, 4.484], [1.519, 4.734, 4.484], [-1.519, 7.996, 5.021], [-0.004, 1.849, 5.04], [1.525, 7.981, 5.037], [-1.519, 4.233, 6.239], [0.002, 10.39, 6.246], [1.517, 4.245, 6.254], [-1.507, 7.548, 6.805], [1.521, 7.526, 6.822], [-0.001, 1.407, 6.826], [0.004, 6.505, 7.03], [-3.029, 6.533, 7.069], [3.038, 6.521, 7.161], [-3.031, 4.613, 7.378], [-0.003, 4.591, 7.398], [3.034, 4.573, 7.406], [-1.487, 8.877, 8.105], [1.532, 8.879, 8.13], [-0.046, 2.734, 8.153], [-1.518, 4.814, 8.769], [0.013, 10.93, 8.797], [1.498, 4.744, 8.845], [0.025, 9.071, 9.541], [-1.494, 2.964, 9.552], [-0.001, 7.149, 9.634], [-3.086, 7.187, 9.74], [1.492, 2.98, 9.758], [-1.54, 6.229, 9.939], [4.511, 6.201, 9.974], [2.958, 7.158, 9.977], [1.437, 6.134, 10.063], [-1.433, 9.392, 10.734], [1.612, 9.483, 10.742], [-0.1, 3.238, 10.851], [-1.55, 5.785, 11.711], [-0.004, 11.789, 11.751], [1.408, 5.431, 11.769], [0.288, 7.765, 12.183], [-3.042, 8.074, 12.343], [1.731, 8.797, 12.451], [-1.287, 8.762, 12.552], [-3.054, 6.265, 12.625], [2.954, 5.772, 12.73], [0.052, 2.936, 12.829], [-0.086, 6.05, 12.996], [3.214, 7.668, 13.238], [-1.237, 10.329, 13.654], [-0.85, 4.365, 13.694], [-1.146, 7.39, 13.978], [1.436, 5.958, 14.268], [1.379, 9.118, 14.291], [-3.272, 5.951, 14.432], [1.192, 2.862, 14.62], [2.255, 7.532, 15.216], [-2.238, 4.429, 15.266], [2.202, 4.381, 15.322], [-2.366, 7.473, 15.421], [3.16, 5.945, 16.085], [-1.378, 2.901, 16.125], [-1.397, 5.957, 16.209], [-1.446, 9.003, 16.226], [0.876, 10.56, 16.636], [0.923, 7.489, 16.675], [0.87, 4.442, 16.745], [0.811, 1.361, 16.76], [-0.024, 5.974, 17.569], [-0.014, 9.025, 17.535], [-0.074, 12.076, 17.534], [-0.074, 2.901, 17.571], [-0.92, 7.508, 18.438], [-0.94, 10.537, 18.416], [-0.965, 1.353, 18.428], [-0.942, 4.453, 18.444], [1.351, 5.966, 18.95], [1.357, 9.03, 18.927], [-3.242, 5.96, 18.935], [1.316, 2.899, 18.958], [2.231, 7.496, 19.827], [-2.334, 4.438, 19.821], [-2.333, 7.494, 19.817], [2.234, 4.427, 19.82], [-1.44, 5.968, 20.698], [-1.439, 9.022, 20.701], [3.122, 5.96, 20.704], [-1.437, 2.907, 20.703], [0.843, 7.499, 21.202], [0.836, 10.56, 21.199], [0.839, 1.365, 21.201], [0.846, 4.432, 21.202], [-0.049, 5.965, 22.077], [-0.049, 9.028, 22.081], [-0.049, 12.091, 22.087], [-0.048, 2.901, 22.084], [-0.934, 7.499, 22.963], [-0.936, 10.554, 22.974], [-0.947, 1.366, 22.964], [-0.939, 4.438, 22.959], [1.335, 5.962, 23.469], [1.34, 9.023, 23.465], [-3.215, 5.961, 23.47], [1.346, 2.907, 23.469], [2.216, 7.494, 24.353], [-2.33, 4.425, 24.35], [-2.315, 7.503, 24.343], [2.224, 4.431, 24.36]]}}], "notes_on_the_results": {"notes": ["the search could add or remove atoms at the chemical potentials given, as if from a reservoir, and the interface energy includes what that gained; had the two crystals been their only source, with pure elements left over, the same cells would give 1.80 J/m², or less if those elements reacted in turn", "the valence edge is the highest level on the k-mesh, without spin–orbit coupling, so the gap and the hole barrier may be a little over this method's converged values"]}, "run_times": ["structure search with the learned potential PET-MAD, 2 runs (207 to 218 atoms): 1,036 to 1,191 s each on 16 vCPUs (AMD EPYC).", "r²SCAN relaxation (218 atoms): 539 s on 16 vCPUs (Intel Xeon).", "r²SCAN single point (218 atoms): 1,196 s on 16 vCPUs (Intel Xeon)."]}